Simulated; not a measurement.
{"formula": "LaAl3", "space_group": "P6_3/mmc", "property": "relaxed structure and ground state", "method": {"name": "r²SCAN+D3", "program": "dft", "in_general": "The crystal is relaxed with density functional theory in a plane-wave PAW code, using r²SCAN+D3, with spin. That is r²SCAN, a meta-GGA functional, with the D3(BJ) correction for dispersion forces. DFT starts from a learned potential's guess (PET-MAD or PET-OMat) where that lies near the starting structure, and from the starting structure too where the guess goes far. A few collinear magnetic orders are tried wherever a moment survives, and the relaxation keeps the starting symmetry unless such an order lowers it. All this is at 0 K, for perfectly ordered crystals, without zero-point energy, spin–orbit coupling or a Hubbard U. D3 adds an attraction between pairs of atoms, whose strength goes by their elements and their numbers of neighbours. It is used with Becke–Johnson damping and without its three-body term. D4 has one, but its pair terms differ too, since they depend on charges and have other fitted numbers. In the binding between layers, chains or molecules, that difference outweighed the triples in about half of 38 crystals that we compared. For some elements the pairs' strength can change abruptly with the number of neighbours, which put steps of up to 75 meV per atom in the energies of their measured crystals as we scaled the cells. Such steps turned up with Cr, Mn, Fe, Co, Ni, Ge, Mo, Tc, Ru, Pd, In, Sn, W, Re, Tl and Pb, though seldom with some of them."}, "structure": {"cell": {"a": 6.686, "c": 4.549}, "sites": [["La", "2c", "1/3", "2/3", 0.25], ["Al", "6h", 0.8632, 0.7264, 0.25]], "relaxed_in": "r²SCAN+D3", "starting_structure": "a calculated one from the Materials Project", "before_relaxation": {"space_group": "P6_3/mmc", "cell": {"a": 6.695, "c": 4.622}, "sites": [["La", "2c", "1/3", "2/3", 0.25], ["Al", "6h", 0.8645, 0.729, 0.25]]}}, "values": {"volume_Å3_per_atom": 22.01, "density_g_per_cm3": 4.15, "formation_energy_eV_per_atom": -0.468, "band_gap_eV": 0.0, "magnetic_order": "none"}, "notes_on_the_results": {"notes": ["Relaxed LaAl₃: space group P6_3/mmc, 8 atoms in the primitive cell, 22.01 Å³ per atom, 4.15 g/cm³", "Neighbours: La has 12 Al (6 at 3.22 and 6 at 3.36 Å) [distorted anticuboctahedron]. Al has 6 Al (2 at 2.74 and 4 at 2.77 Å) and 4 La (2 at 3.22 and 2 at 3.36 Å).", "Formation energy: −0.468 eV per atom, from double hcp La (space group P6_3/mmc) and fcc Al (space group Fm-3m).", "Magnetism: no moments survive from a start with parallel spins.", "Band gap (r²SCAN+D3): none, so it is a metal. The density of states at the Fermi level, averaged over about 0.1 eV, is 0.34 per eV per atom."]}, "run_times": {"this_calculation": ["r²SCAN+D3 single point, 4 runs (8 atoms): from 5 s (216 k-points, light settings) to 16 s (216 k-points, spin-polarised, light settings) on 4 vCPUs, summing to 35 s.", "r²SCAN+D3 relaxation (8 atoms, 288 k-points, 5 steps): 9 s on 4 vCPUs (AMD EPYC).", "r²SCAN+D3 relaxation (8 atoms, 704 k-points, 5 steps): 6 s on 16 vCPUs (AMD EPYC).", "r²SCAN+D3 single point with band energies (8 atoms, 324 k-points, bands at 130 k-points): 29 s on 4 vCPUs (Intel Xeon).", "s-dftd3, D3 dispersion energies at several volumes (8 atoms): 1 s on 4 vCPUs (AMD EPYC).", "Together these used 6.5 vCPU-minutes."]}}